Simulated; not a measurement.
{"formula": "NaPrTe2", "space_group": "Fd-3m", "property": "effective masses", "method": {"name": "r²SCAN+rVV10 without spin–orbit coupling or phonons, as the bare bands' conductivity masses, averaged over each edge's carriers at 300 K", "program": "Our DFT code and BoltzTraP2 26.3.1", "known_error": "We have no test with 4f electrons in the core, and in our tests against HSE06 with spin–orbit coupling, r²SCAN's mean masses were 8% off for the electrons of 12 semiconductors and 13% off for the holes of nine, which were mostly too light."}, "notes": ["The distance to the next band is the least at one k-point, among the states within 0.1 eV of the edge.", "Spin–orbit coupling on its heavy atoms can change the masses markedly.", "Real 4f levels, which are left out, can lie within the gap, and then take the place of a band edge.", "Spin–orbit coupling splits a degenerate valence top, and in our tests on nine cubic crystals made the holes' density-of-states mass 1.8 times lighter.", "The remaining notes are on the crystal's structure and ground state.", "Pr is calculated as trivalent, with its 4f electrons held in the core, so their moment and levels are left out. Its PAW file is pslibrary's, regenerated with an added f projector that was set by agreement with VASP.", "The gap in r²SCAN+rVV10 is typically 20 to 30% too narrow, by our tests.", "With spin–orbit coupling a gap in r²SCAN+rVV10 is usually too narrow, so it needn't be nearer the real one than the gap without.", "The ground state's values with spin–orbit coupling are our DFT code's without it, plus the changes that VASP finds in r²SCAN, since our DFT code can't add it with our PAW files that hold 4f electrons in the core."], "caution": "The crystal's structure or ground state is in some doubt; see the notes after the results.", "structure": {"origin_choice": 2, "cell": {"a": 12.869}, "sites": [["Na", "16c", 0, 0, 0], ["Pr", "16d", 0.5, 0.5, 0.5], ["Te", "32e", 0.2516, 0.2516, 0.2516]], "relaxed_in": "r²SCAN+rVV10", "starting_structure": "a measured one from the Crystallography Open Database"}, "values": {"electron_mass_mₑ": 0.42, "electron_density_of_states_mass_mₑ": 0.65, "effective_density_of_conduction_states_at_300_K_per_cm3": 1.3e+19, "conduction_bottom_at": "Γ", "distance_to_the_next_conduction_band_eV": 0.0, "hole_mass_mₑ": 0.79, "hole_density_of_states_mass_mₑ": 1.8, "effective_density_of_valence_states_at_300_K_per_cm3": 6.1e+19, "valence_top_at": "Γ", "distance_to_the_next_valence_band_eV": 0.0}, "ground_state": {"method": "r²SCAN+rVV10", "program": "our DFT code", "energy_above_hull_meV_per_atom": 0, "magnetic_order_without_4f_moments": "none"}, "notes_on_the_results": {"notes": ["Two bands meet at the conduction bottom.", "Three bands meet at the valence top.", "The remaining notes are on the crystal's structure and ground state.", "An estimate puts this formula's other structure higher. It rests on a stored DFT result in VASP's r²SCAN, shifted by a fit to the scale of our DFT code's r²SCAN+rVV10. Only the shift depends on a structure that a learned potential relaxed.", "The ground state's band edges weren't searched for again with spin–orbit coupling, so its gap with that may be too wide."]}, "run_times": {"this_property": ["Our DFT code, r²SCAN+rVV10 single point with band energies (16 atoms, 16 k-points, bands at 10 k-points): 15 s on 4 vCPUs (AMD EPYC).", "Our DFT code, r²SCAN+rVV10 single point with band energies, 5 runs (16 atoms, 16 k-points): from 11 s (bands at 63 k-points) to 58 s (bands at 320 k-points) on 16 vCPUs (AMD EPYC), summing to 2.3 min.", "BoltzTraP2, band interpolation and Boltzmann transport (16 atoms, 6 bands, 165 irreducible k-points): 5 s on 4 vCPUs (AMD EPYC).", "Together these used 38 vCPU-minutes."]}}